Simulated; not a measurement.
{"molecule": "SiF2(OSiMe3)", "what": "The cross section and rate for the ionisation of difluoro(trimethylsiloxo)silicon by electrons, with its polarisability, in the gas", "formula": "C3H9F2OSi2", "ligands": {"OSiMe3": "trimethylsiloxo"}, "about": "Each species is calculated as one molecule in vacuum, in its lowest form found. Molecules are chosen to fill series, and some have never been made.", "series": ["The ions of Si(OSiMe3)X2, in the gas", "The ions of SiF2X, in the gas"], "method": {"structure": "The lowest form found of the neutral, a doublet, from starts that the learned potential OrbMol-v2 proposed. It was relaxed in ωB97X-D3(BJ), in PySCF.", "cross_section": "The binary-encounter-Bethe (BEB) model of Kim and Rudd (Phys. Rev. A 50, 3954), a formula with no fitted constant, on the binding and kinetic energies of Hartree–Fock orbitals from PySCF 2.15.1. Those are in def2-TZVP. The level with the largest share (96%) of the orbital that ωB97X-D3(BJ)'s ion lacks is moved to ωB97M-V's vertical ionisation energy, as is any that lies above that, and the others keep Hartree–Fock's energies, which are often too deep. The rates depend strongly on those levels, so they're rougher than the peak. It's the total over all the ions that a collision gives, but leaves out excitation followed by autoionisation. Orbitals of like energies are listed together. Atoms beyond Ne have that basis uncontracted, and SBKJC core potentials, after Huo and Kim (Chem. Phys. Lett. 319, 576). Ionisation from those cores is left out.", "on_G₀W₀'s_levels": "The same sum, on ωB97X-D3(BJ)'s orbitals in that basis, with their binding energies from PySCF's G₀W₀ (density-fitted, by analytic continuation), and with no level moved. Each estimates a band of the photoelectron spectrum, without spin–orbit coupling, though beyond about 20 eV a real band often breaks up into satellites. Levels that DFT puts deeper than 40 eV only keep DFT's energies, and are marked so. A level's make-up is Löwdin's, in the free atoms' orbitals. Each spin has levels of its own, which only roughly stand for the ion's multiplets.", "dipole_and_polarisability": "ωB97M-V without its VV10 term, in PySCF, with all electrons in x2c-TZVPPall and diffuse functions. The polarisability is the electronic part alone, from the dipole in small static fields."}, "checks_against_measurements": ["On 13 measured peak cross sections of main-group molecules (etchants, CO2 and halides of Si, Ga, Ge and Sn), BEB on Hartree–Fock's levels is off by a mean of 1.54 Å² (20.6%), and it misses the limits that were set beforehand (20% in values, 50% in their differences, and 85% of those with the right sign). Its mean signed error is -9.8%, and its largest is 3.71 Å². Its differences between related molecules are 38% off, and 10 of the 11 that are clearly not zero have the right sign. On those 13, BEB on G₀W₀'s levels is off by 22.7%, and misses the limits too. On 7 more (alcohols, oxides of nitrogen and C2H2), which are too few to judge, the two are off by 12.5% and 20.6%, or 16.1% and 19.5% with a rough value for SiMe4.", "The rates, and the cross sections away from the peak, aren't checked.", "On 240 measured photoelectron bands up to 20 eV, of 50 small closed-shell molecules with no metal (matched in order), G₀W₀ is off by a mean of 0.24 eV (1.6%) and at most 1.0 eV, which passes the limit of 3% that was set beforehand. On 58 measured first bands of closed shells, many with heavy atoms, G₀W₀ is off by a mean of 0.15 eV (1.3%) and at most 0.5 eV, which passes the limit of 3% that was set beforehand. Radicals' aren't checked.", "On 16 measured polarisabilities (of hydrides, halides, three metallocenes and OsO4), ωB97M-V is off by a mean of 0.31 Å³ (3.6%), which passes the limit of 6% that was set beforehand, as do its trends. It had no case like this one, so this counts as unchecked."], "vertical_ionisation_energy_eV": {"ωB97M-V": 9.06, "PBE0-D3(BJ)": 9.17, "r²SCAN-D4": 9.04, "B2GP-PLYP-D3(BJ)": 9.18, "CCSD(T)": 9.2}, "Hartree–Fock_orbitals_[binding_eV,kinetic_eV,electrons]": [[10.5, 32.4, 1, "moved to the ionisation energy"], [11.9, 31.7, 4], [14.5, 39.1, 3], [14.6, 34.4, 1], [14.7, 27.9, 3], [14.9, 28.4, 1], [15.3, 29.3, 3], [15.4, 26.7, 1], [15.9, 36.0, 4], [16.4, 37.1, 2], [17.6, 83.6, 3], [18.3, 76.8, 3], [18.5, 75.0, 1], [19.1, 74.5, 2], [19.7, 75.5, 1], [19.9, 61.1, 2], [21.5, 60.0, 1], [22.0, 58.7, 1], [25.4, 33.0, 4], [26.5, 29.2, 2], [36.7, 71.4, 2], [43.4, 102.5, 4], [305.0, 435.9, 6], [559.6, 794.3, 2], [715.5, 1013.4, 4]], "BEB_cross_section_Å²": {"10 eV": 0.0781, "12 eV": 0.259, "15 eV": 1.07, "20 eV": 4.18, "30 eV": 9.65, "50 eV": 14.7, "70 eV": 16.1, "100 eV": 16.1, "200 eV": 13.3, "500 eV": 8.08, "1000 eV": 4.97}, "its_peak": {"eV": 84, "Å²": 16.3}, "BEB_rate_coefficient_for_Maxwellian_electrons_m³_per_s": {"kT = 2 eV": {"value": 2.1e-16, "with_the_methods'_highest_and_lowest_ionisation_energies": [2e-16, 2.2e-16]}, "kT = 3 eV": {"value": 2e-15, "with_the_methods'_highest_and_lowest_ionisation_energies": [1.9e-15, 2e-15]}, "kT = 5 eV": {"value": 1.5e-14, "with_the_methods'_highest_and_lowest_ionisation_energies": [1.5e-14, 1.5e-14]}, "kT = 10 eV": {"value": 9.3e-14, "with_the_methods'_highest_and_lowest_ionisation_energies": [9.3e-14, 9.3e-14]}}, "on_G₀W₀'s_levels": {"G₀W₀_levels_[binding_eV,kinetic_eV,electrons,make-up]": [[9.5, 36.4, 1, "35% Si 3s, 32% Si 3p"], [11.2, 34.4, 4, "63% C 2p"], [13.3, 48.2, 4, "48% O 2p, 24% C 2p"], [13.9, 27.5, 2, "58% C 2p, 39% H 1s"], [14.1, 32.5, 2, "53% C 2p, 29% H 1s"], [14.4, 31.6, 2, "51% C 2p, 30% H 1s"], [14.5, 38.6, 2, "46% C 2p, 26% H 1s"], [14.8, 41.8, 2, "43% C 2p, 26% F 2p"], [14.9, 31.8, 2, "48% C 2p, 26% H 1s"], [15.2, 31.6, 1, "48% C 2p"], [15.2, 35.1, 1, "45% C 2p"], [15.4, 77.8, 2, "82% F 2p"], [15.8, 72.0, 2, "76% F 2p"], [16.3, 68.9, 3, "75% F 2p"], [16.7, 68.8, 1, "78% F 2p"], [17.5, 77.8, 2, "86% F 2p"], [18.0, 61.3, 2, "50% F 2p, 24% O 2p"], [19.4, 53.2, 1, "36% O 2p, 33% F 2p"], [19.7, 52.9, 1, "34% F 2p, 33% O 2p"], [22.4, 33.8, 4, "52% C 2s, 37% H 1s"], [23.4, 29.5, 2, "48% C 2s, 32% H 1s"], [31.1, 71.9, 2, "74% O 2s"], [37.2, 103.7, 3, "87% F 2s"], [37.7, 99.7, 1, "84% F 2s"], [279.1, 435.5, 6, "99% C 1s", "DFT's"], [523.2, 793.8, 2, "100% O 1s", "DFT's"], [673.8, 1012.9, 4, "100% F 1s", "DFT's"]], "BEB_cross_section_Å²": {"10 eV": 0.0301, "12 eV": 0.331, "15 eV": 1.49, "20 eV": 5.35, "30 eV": 11.5, "50 eV": 16.8, "70 eV": 18.3, "100 eV": 18.2, "200 eV": 14.9, "500 eV": 8.97, "1000 eV": 5.5}, "its_peak": {"eV": 82, "Å²": 18.4}, "BEB_rate_coefficient_for_Maxwellian_electrons_m³_per_s": {"kT = 2 eV": 2.5e-16, "kT = 3 eV": 2.4e-15, "kT = 5 eV": 1.9e-14, "kT = 10 eV": 1.1e-13}, "agreement": "Its first level, at 9.55 eV, is 5% above ωB97M-V's vertical ionisation energy. Its peak is 13% above that on Hartree–Fock's levels, and its rate at kT = 3 eV is 24% above theirs."}, "in_ωB97M-V": {"dipole_moment_D": 2.61, "mean_polarisability_Å³": 13.5}, "atoms_in_ωB97X-D3(BJ)_Å": "Si 0.000 0.000 0.000; F -0.640 -1.269 0.726; F 1.075 0.610 1.021; C 1.711 -0.635 -3.998; Si 2.090 -0.111 -2.255; C 3.526 -1.059 -1.548; C 2.386 1.726 -2.141; O 0.736 -0.483 -1.342; H 0.839 -0.091 -4.394; H 2.568 -0.435 -4.661; H 1.489 -1.713 -4.044; H 3.339 -2.144 -1.575; H 3.713 -0.769 -0.502; H 4.444 -0.859 -2.125; H 3.263 2.015 -2.742; H 1.519 2.295 -2.514; H 2.576 2.032 -1.100", "run_times": ["ωB97X-D3(BJ) relaxations of a neutral species, with its vibrations, and its single points in four functionals and with spin–orbit coupling, and its ions at that structure, its Hartree–Fock orbitals and its dipole in small fields, in PySCF (17 atoms): 1,054 s on 8 vCPUs (AMD EPYC).", "ωB97X-D3(BJ) single points of a neutral and its cation, with the neutral's Hartree–Fock orbitals and G0W0 levels, in PySCF (17 atoms): 200 s on 8 vCPUs (Intel Xeon)."]}